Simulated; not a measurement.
{"formula": "C11H16N2O5S", "space_group": "P-1", "property": "effective masses", "method": {"name": "r²SCAN+rVV10 without spin–orbit coupling or phonons, as the bare bands' conductivity masses, averaged over each edge's carriers at 300 K", "program": "The DFT code and BoltzTraP2 26.3.1"}, "notes": ["A carrier's mass is the harmonic mean over directions.", "The distance to the next band is the least at one k-point, among the states within 0.1 eV of the edge.", "A density-of-states mass gives the effective density of states at 300 K, and can lie under the conductivity mass where a band isn't parabolic.", "Values are capped at 50 mₑ. A heavier mass is only rough, and the interpolation's noise can make it far too light.", "Coordinates of k are in the reciprocal axes of the conventional cell.", "The remaining notes are on the crystal's structure and ground state.", "In a crystal of molecules, the gap in r²SCAN+rVV10 was typically 35 to 45% narrower than by G₀W₀ in our tests."], "structure": {"cell": {"a": 7.03, "b": 10.074, "c": 10.265, "alpha": 66.03, "beta": 76.12, "gamma": 73}, "sites": [["C", "2i", 0.0307, 0.1888, 0.3525], ["C", "2i", 0.1954, 0.379, 0.7485], ["C", "2i", 0.2259, 0.2383, 0.8782], ["C", "2i", 0.2371, 0.8555, 0.9207], ["C", "2i", 0.2471, 0.9681, 0.964], ["C", "2i", 0.2442, 0.5914, 0.9639], ["C", "2i", 0.2553, 0.7083, 0.0154], ["C", "2i", 0.2736, 0.9324, 0.1059], ["C", "2i", 0.2791, 0.6719, 0.1573], ["C", "2i", 0.2866, 0.7855, 0.198], ["C", "2i", 0.4132, 0.1756, 0.3636], ["H", "2i", 0.0694, 0.2497, 0.2383], ["H", "2i", 0.0737, 0.069, 0.3763], ["H", "2i", 0.0675, 0.4588, 0.7783], ["H", "2i", 0.1287, 0.7768, 0.6124], ["H", "2i", 0.1001, 0.6239, 0.9233], ["H", "2i", 0.168, 0.3631, 0.6563], ["H", "2i", 0.2019, 0.1236, 0.7614], ["H", "2i", 0.2128, 0.8856, 0.8106], ["H", "2i", 0.2627, 0.378, 0.0357], ["H", "2i", 0.2813, 0.0159, 0.1432], ["H", "2i", 0.2893, 0.5592, 0.234], ["H", "2i", 0.3268, 0.4277, 0.7173], ["H", "2i", 0.3644, 0.5885, 0.8734], ["H", "2i", 0.4226, 0.2522, 0.2519], ["H", "2i", 0.4352, 0.0614, 0.3705], ["H", "2i", 0.4792, 0.8153, 0.5813], ["O", "2i", 0.1463, 0.1222, 0.6019], ["O", "2i", 0.2496, 0.2394, 0.9935], ["O", "2i", 0.262, 0.4515, 0.0767], ["O", "2i", 0.2869, 0.6266, 0.4357], ["O", "2i", 0.3524, 0.8421, 0.3773], ["N", "2i", 0.2256, 0.1123, 0.8609], ["N", "2i", 0.3098, 0.7487, 0.347], ["S", "2i", 0.1673, 0.2343, 0.4495]], "relaxed_in": "r²SCAN+rVV10", "starting_structure": "a measured one from the Crystallography Open Database"}, "values": {"electron_mass_mₑ": 5.3, "electron_masses_by_direction_mₑ": {"along [1−11]": 2.0, "at 20° from [10−1]": 26, "at 9° from [110]": 48}, "electron_density_of_states_mass_mₑ": 8.6, "effective_density_of_conduction_states_at_300_K_per_cm3": 6.3e+20, "conduction_bottom_at": "zone-boundary point k = (0.5, 0.5, 0.5)", "distance_to_the_next_conduction_band_eV": 0.05, "hole_mass_mₑ": 19, "hole_masses_by_direction_mₑ": {"at 2° from a": 7.2, "at 7° from the normal to the ab plane": "over 50", "at 15° from the normal to the ac plane": "over 50"}, "hole_density_of_states_mass_mₑ": 12, "effective_density_of_valence_states_at_300_K_per_cm3": 1e+21, "valence_top_at": "zone-boundary point k = (0, 0.5, 0)", "distance_to_the_next_valence_band_eV": 0.02}, "ground_state": {"method": "r²SCAN+rVV10", "program": "dft", "energy_above_hull_meV_per_atom": 276, "magnetic_order": "none"}, "notes_on_the_results": {"notes": ["Holes, whose edge lies at the zone-boundary point k = (0, 0.5, 0): 7.24 mₑ at 2° from a, 95 at 7° from the normal to the ab plane and 130 at 15° from the normal to the ac plane, with a harmonic mean of 19.2. Their density-of-states mass, with all bands and valleys, is 11.7 mₑ. At the edge's own wavevector, the next band lies 0.13 eV lower. Among the states within 0.1 eV of the edge, that vertical distance falls to about 0.02 eV.", "The remaining notes are on the crystal's structure and ground state.", "Its volume ends 5% smaller than in the measured structure from which it began. The calculation leaves out thermal and zero-point expansion."], "on_the_method": {"known_error": "We have no test on crystals of molecules or on bands as narrow as its electrons' and holes', whose masses depend strongly on the functional, and whose real carriers often hop as small polarons."}}, "run_times": {"this_property": ["r²SCAN+rVV10 single point with band energies, 6 runs (70 atoms, 18 k-points): from 8 s (bands at 2 k-points) to 93 s (bands at 320 k-points) on 16 vCPUs, summing to 5.2 min.", "BoltzTraP2, band interpolation and Boltzmann transport (70 atoms, 7 bands, 576 irreducible k-points): 5 s on 4 vCPUs (AMD EPYC).", "Together these used 84 vCPU-minutes."]}}